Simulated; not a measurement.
{"formula": "Ba2Sr3As4", "space_group": "P2_1/c", "property": "electric field gradients and quadrupole couplings", "method": {"name": "r²SCAN+rVV10", "program": "dft", "known_error": "In our tests on 74 crystals, 83 quadrupole couplings of various elements lay typically 10% from the measured ones, and within 25% four times in five, though small ones can be far off."}, "notes": ["The gradients are for atoms at rest. Vzz is the tensor's principal value of largest size. A coupling is the size of eQVzz/h, for the isotope's tabulated quadrupole moment Q (Stone, IAEA, INDC(NDS)-0833, 2021). A site's number counts its element's sites in the structure's order."], "caution": "The crystal's structure or ground state is in some doubt; see the notes after the results.", "values": {"sites": {"Ba": {"Vzz_1e21_V_per_m2": -10.3, "asymmetry": 0.51, "isotope": "137Ba", "quadrupole_coupling_size_MHz": 59.0, "highest_NQR_line_MHz": 30.7}, "Sr1": {"Vzz_1e21_V_per_m2": -6.45, "asymmetry": 0.19, "isotope": "87Sr", "quadrupole_coupling_size_MHz": 47.6, "highest_NQR_line_MHz": 7.91}, "Sr2": {"Vzz_1e21_V_per_m2": -6.53, "asymmetry": 0.28, "isotope": "87Sr", "quadrupole_coupling_size_MHz": 48.1, "highest_NQR_line_MHz": 7.97}, "As1": {"Vzz_1e21_V_per_m2": 31.3, "asymmetry": 0.13, "Vzz_axis": "towards a neighbouring As", "isotope": "75As", "quadrupole_coupling_size_MHz": 236, "highest_NQR_line_MHz": 118}, "As2": {"Vzz_1e21_V_per_m2": 3.13, "asymmetry": 0.6, "Vzz_axis": "at 80° to its shortest bond (to Sr)", "isotope": "75As", "quadrupole_coupling_size_MHz": 23.5, "highest_NQR_line_MHz": 12.5}}}, "structure": {"cell": {"a": 8.908, "b": 8.353, "c": 8.282, "beta": 114.1}, "sites": [["Ba", "4e", 0.306, 0.1786, 0.4526], ["Sr", "2a", 0, 0, 0], ["Sr", "4e", 0.2853, 0.6515, 0.2877], ["As", "4e", 0.003, 0.1085, 0.6097], ["As", "4e", 0.3956, 0.5352, 0.6784]], "relaxed_in": "r²SCAN+rVV10", "starting_structure": "a guess, made by putting other elements into another crystal's structure, and relaxing or resizing it with learned potentials"}, "ground_state": {"method": "r²SCAN+rVV10", "program": "dft", "energy_above_hull_meV_per_atom": 0, "magnetic_order": "none"}, "notes_on_the_results": {"notes": ["By Löwdin's projections, As1's p orbital along the axis of Vzz holds 0.94 electrons, and the two across it 1.44 each on average; As2's p orbital along the axis of Vzz holds 1.33 electrons, and the two across it 1.36 each on average. These counts move charge from anions to cations, so they compare only between sites with like neighbours, and to about 0.03 electron. In our tests such counts followed large changes of a gradient, but not always those of about 10%.", "The remaining notes are on the crystal's structure and ground state.", "At its size, the gap in r²SCAN+rVV10 is typically 20 to 40% too narrow, by our tests, and can be under half the real one."]}, "run_times": {"this_property": ["r²SCAN+rVV10 single point with electric field gradients (18 atoms, 72 k-points): 17 s on 16 vCPUs (AMD EPYC).", "r²SCAN+rVV10 single point (18 atoms, 72 k-points): 23 s on 16 vCPUs (AMD EPYC).", "Together these used 11 vCPU-minutes."]}}